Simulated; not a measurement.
{"formula": "Ag4HgGe2S7", "space_group": "Cc", "property": "point defect", "of": {"defect": "Ge on Hg's site"}, "method": {"name": "HSE06 supercell at one k-point, with the atoms held where r²SCAN left them after a search in PBEsol, and corrected for its size", "program": "VASP 6.6.1, with our DFT code for the band gap and the permittivities, and pydefect 0.10.1 for the correction", "known_error": "This sort of defect wasn't checked systematically, but donors' levels deeper than 0.1 eV were 0.3 eV from measured ones on average, and anion vacancies' 0.5 eV."}, "notes": ["Charges from +2 to 0 were calculated, in a supercell of 84 atoms whose images lie 10.6 Å apart. There, at one mean-value k-point, away from Γ, VASP relaxed nine defect structures with PBEsol, and then, with r²SCAN, the best at each charge that the defect held. A relaxation stops, often at its first step in the second functional, once it is predicted to gain under 4 meV more in the first or 8 meV in the second, and that gain is counted. One that runs out of steps may have up to 50 meV left. The size correction (after Kumagai and Oba) uses a static permittivity of 11.6 to 14.5 by axis.", "VASP then ran HSE06 on three of the defect's structures and on the perfect cell, with the atoms held. Those are the states that were stable in r²SCAN or might become so, and the hybrid hasn't tested any other charge. The valence-band top is the perfect cell's highest level, moved by r²SCAN's step from its k-point to the true top, and the gap of 1.6 eV is HSE06's by our DFT code. These values leave out spin–orbit coupling, which hardly changes the ground state's gap.", "The remaining notes are on the crystal's structure and ground state.", "r²SCAN puts Cu's and Ag's filled d levels too high, so such a compound's gap is typically 0.6 to 1.1 eV too narrow, and can close."], "caution": "Some of these results are doubtful; see the notes after them.", "structure": {"cell": {"a": 17.621, "b": 6.818, "c": 10.585, "beta": 92.79}, "sites": [["Ag", "4a", 0, 0.1067, 0], ["Ag", "4a", 0.0644, 0.2815, 0.3645], ["Ag", "4a", 0.2144, 0.3136, 0.0716], ["Ag", "4a", 0.2775, 0.1711, 0.4555], ["Hg", "4a", 0.4293, 0.1648, 0.186], ["Ge", "4a", 0.1385, 0.179, 0.7119], ["Ge", "4a", 0.3487, 0.3291, 0.7844], ["S", "4a", 0.0495, 0.3299, 0.8215], ["S", "4a", 0.1074, 0.1254, 0.1683], ["S", "4a", 0.1638, 0.3384, 0.5404], ["S", "4a", 0.2439, 0.1703, 0.8556], ["S", "4a", 0.3147, 0.3594, 0.2522], ["S", "4a", 0.3902, 0.1855, 0.6122], ["S", "4a", 0.4342, 0.2882, 0.9418]], "relaxed_in": "r²SCAN", "starting_structure": "a calculated one from the Materials Project"}, "values": {"host_band_gap_eV": 1.62, "stable_charges": [2, 0], "further_charges_may_be_stable": true, "transition_levels": [{"charges": "+2/0", "above_valence_band_eV": 0.66, "below_conduction_band_eV": 0.96}]}, "ground_state": {"method": "r²SCAN", "program": "our DFT code", "energy_above_hull_meV_per_atom": 3, "magnetic_order": "none"}, "notes_on_the_results": {"notes": ["As the Fermi level rises through the gap, the defect's charge goes from +2 to 0. (+2/0) lies 0.66 eV above the valence-band top and 0.96 eV below the conduction-band bottom. It takes more than one electron at once (negative U), and there the charge +1 lies 0.13 eV higher. No negative state was found to be stable in the gap.", "Counting from the valence-band top, the study from r²SCAN's energies, in the same gap, has (+2/0) at 0.68 eV.", "At a charge of +2, it has 4 S at 2.29 Å, where Hg had 4 S at 2.50 to 2.72 Å, and lies 0.3 Å off the site. At a charge of 0, it has 4 S at 2.52 to 2.63 Å, where Hg had 4 S at 2.50 to 2.72 Å, and lies 0.5 Å off the site.", "No run was made at a negative charge, since the search stops where PBEsol shows no level of the defect's own for more electrons, so such a state isn't ruled out.", "Places off the site weren't searched at a charge of +2, and so small an ion may lie lower at one. Only the nearest neighbours are listed, so longer bonds may be left out."]}, "run_times": {"this_property": ["Our DFT code, HSE06 single point with band energies (28 atoms, 30 k-points, bands at 3 k-points): 9.1 min on 32 vCPUs (AMD EPYC).", "Our DFT code, r²SCAN single point with band energies (28 atoms, 30 k-points, bands at 4 k-points): 18 s on 16 vCPUs (AMD EPYC).", "Our DFT code, r²SCAN DFPT Γ-point phonons, permittivity and Born charges with their ground state (28 atoms, 45 k-points, 144-point k-mesh for the density and further k-points of its own for the field's response): 14 min on 16 vCPUs (AMD EPYC).", "Our DFT code, r²SCAN DFPT Γ-point phonons with their ground state (28 atoms, 162 k-points): 23 min on 16 vCPUs (AMD EPYC).", "pydefect, finite-size charge corrections, 8 runs: 2 to 4 s each on 4 vCPUs (AMD EPYC), summing to 24 s.", "Its runs, timed or not, include those on the perfect crystal, and the semilocal search for the defect's structures."]}}